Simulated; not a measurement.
{"formula": "YVO4", "space_group": "Cmcm", "property": "point defect", "of": {"defect": "Mo on V's site"}, "method": {"name": "HSE06 supercell at one k-point, with the atoms held where r²SCAN left them after a search in PBEsol, and corrected for its size", "program": "VASP 6.6.1, with our DFT code for the band gap and the permittivities, and pydefect 0.10.1 for the correction"}, "notes": ["Charges from +1 to −1 were calculated, in a supercell of 72 atoms whose images lie 9.7 Å apart. There, at one mean-value k-point, away from Γ, VASP relaxed eleven defect structures with PBEsol, and then, with r²SCAN, the best at each charge that the defect held. A relaxation stops, often at its first step in the second functional, once it is predicted to gain under 4 meV more in the first or 8 meV in the second, and that gain is counted. One that runs out of steps may have up to 50 meV left. The size correction (after Kumagai and Oba) uses a static permittivity of 9.8 to 16.8 by axis.", "Only the nearest neighbours are listed, so longer bonds may be left out.", "In such a compound of V, HSE06's gap may be too wide as well as too narrow, and the levels' depths err with it.", "The remaining notes are on the crystal's structure and ground state.", "In our tests on thirteen oxides of pentavalent V, the gap in r²SCAN was from 13% narrower than the measured one to 30% wider, and more often wider."], "caution": "Some of these results are doubtful; see the notes after them.", "structure": {"cell": {"a": 5.781, "b": 8.639, "c": 7.165}, "sites": [["Y", "4a", 0, 0, 0], ["V", "4c", 0, 0.3648, 0.25], ["O", "8f", 0, 0.2555, 0.0582], ["O", "8g", 0.2452, 0.9757, 0.25]], "relaxed_in": "r²SCAN", "starting_structure": "a calculated one from the Open Quantum Materials Database"}, "values": {"host_band_gap_eV": 4.88, "stable_charges": [1, 0], "further_charges_may_be_stable": true, "transition_levels": [{"charges": "+1/0", "above_valence_band_eV": 4.27, "below_conduction_band_eV": 0.61}]}, "ground_state": {"method": "r²SCAN", "program": "our DFT code", "energy_above_hull_meV_per_atom": 97, "magnetic_order": "none"}, "notes_on_the_results": {"notes": ["VASP then ran HSE06 on three of the defect's structures and on the perfect cell, with the atoms held. Those are the states that were stable in r²SCAN or might become so, with any other spin that lay lowest in PBEsol but that neither of the two could hold, and the hybrid hasn't tested any other charge. The valence-band top is the perfect cell's highest level, moved by r²SCAN's step from its k-point to the true top, and the gap of 4.9 eV is HSE06's by our DFT code.", "As the Fermi level rises through the gap, the defect's charge goes from +1 to 0. (+1/0) lies 4.27 eV above the valence-band top and 0.61 eV below the conduction-band bottom. No negative state was found to be stable in the gap (but no starting structure put a second electron into the first one's distortion).", "Counting from the valence-band top, the study from r²SCAN's energies, in the same gap, has (+1/0) at 3.82 eV. That study's energy at a charge of 0 isn't plain r²SCAN's, whose self-interaction tends to spread a carrier. The trapped electron's energy is taken from its orbital, as calculated in the same structure without that carrier. Not all of that study's levels are settled.", "At a charge of +1, it has 4 O at 1.73 to 1.80 Å, where V had 4 O at 1.67 to 1.76 Å. At a charge of 0, with one unpaired electron and 79% of the atoms' spin on one Mo, it has 4 O at 1.78 to 1.87 Å, where V had 4 O at 1.67 to 1.76 Å.", "With self-interaction taken out, the study in r²SCAN traps an electron 1.06 eV from the conduction-band bottom, at a charge of 0. Methods can differ by half an eV or more on such a carrier, even on one structure.", "Where Mo has a partly filled d or f shell, its levels are less sure, since its structures and spins come from semilocal functionals, and a hybrid too can misplace such a shell. At a charge of −1 the extra electrons spread widely from each of the search's usual starting structures that settled in PBEsol, whose conduction band lies too low. So four distorted starting structures were relaxed again at a k-point where that band lies 0.15 eV higher. The lowest structure that kept those electrons localised was relaxed in r²SCAN at the usual k-point, and kept them there too.", "The remaining notes are on the crystal's structure and ground state.", "The crystal lies 97 meV per atom above another structure of this formula, a measured one (COD 9009764) in space group I4_1/amd."], "on_the_method": {"known_error": "Twenty donors' levels were 0.13 eV from measured ones on average, but the eight deeper than 0.1 eV were 0.3 off and the worst 1.2."}}, "run_times": {"this_property": ["Our DFT code, r²SCAN single point (12 atoms, 48 k-points): 8 s on 4 vCPUs (Intel Xeon).", "Our DFT code, HSE06 single point with band energies (12 atoms, 32 k-points, bands at 1 k-point): 20 s on 16 vCPUs (AMD EPYC).", "Our DFT code, r²SCAN single point with band energies (12 atoms, 120 k-points, bands at 4 k-points): 14 s on 4 vCPUs (Intel Xeon).", "Our DFT code, r²SCAN DFPT Γ-point phonons, permittivity and Born charges with their ground state (12 atoms, 48 k-points, further k-points of its own for the field's response): 18 s on 16 vCPUs (AMD EPYC).", "pydefect, finite-size charge corrections, 21 runs: 2 to 4 s each on 4 vCPUs, summing to 56 s.", "Its runs, timed or not, include those on the perfect crystal, and the semilocal search for the defect's structures."]}}